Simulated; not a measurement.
{"formula": "Ba3RuO6", "space_group": "C2/m", "property": "surface energy and work function", "of": {"face": "(0 0 1)", "terminations": ["half a plane of O, with Ba at 0.37 Å beneath it as cut", "half a plane of O, with Ba at 1.10 Å beneath it as cut"]}, "method": {"name": "r²SCAN on a slab", "program": "dft", "known_error": "In our r²SCAN tests on four faces of Fe and Ni, work functions were 0.25 to 1.0 eV too low, and Fe's mean surface energy matched measurement; other magnets' are untested."}, "notes": ["The slab was started in the crystal's magnetic order, and no other was tried at the face.", "The surface stress is rough: in our test on one face of a metal, it went from 0.8 to 1.9 N/m with the mesh and the thickness.", "The moments are sizes, for each element's outermost atoms, however deep those lie. Each is within a sphere whose radius is about 0.4 of its atom's shortest bond, so a change in that bond at the face changes the value by that alone.", "The cut leaves half of one plane on each side, and a face that ends in a whole plane can have very different values.", "The cut breaks 15.9 Ba–O (2.56 to 3.11 Å) and 1.6 Ru–O (1.91 Å) bonds per nm², for the two new faces together.", "The slab's two sides differ, so its energy and stress are their means, and any pair of numbers is in the order of the terminations.", "The slab is bare and stoichiometric. A learned potential (PET-OMat) chose its cut and starting positions, from which r²SCAN relaxed it, with its middle held. A reconstruction may have been missed, and no other thickness was tried.", "The remaining notes are on the crystal's structure and ground state.", "Without a U, r²SCAN can turn an insulating oxide or halide with moments into a metal.", "r²SCAN can give a metal moments that are too large, or that the real one lacks, and can choose the wrong order."], "caution": "Some of these results are doubtful; see the notes after them.", "structure": {"cell": {"a": 10.41, "b": 6.052, "c": 6.326, "beta": 123.18}, "sites": [["Ba", "2a", 0, 0, 0], ["Ba", "4i", 0.2394, 0, 0.7228], ["Ru", "2d", 0, 0.5, 0.5], ["O", "4i", 0.2955, 0, 0.2082], ["O", "8j", 0.0558, 0.2746, 0.3478]], "relaxed_in": "r²SCAN", "starting_structure": "a calculated one from the Alexandria database", "slab": {"atoms": 40, "thickness_A": 10.6, "surface_cell": {"a": 6.02, "b": 10.46, "gamma": 90.3}}}, "values": {"mean_surface_energy_J_per_m2": 0.67, "work_function_eV": [3.44, 2.67], "mean_tensile_surface_stress_averaged_over_directions_N_per_m": 0.8, "outer_atoms_move_out_from_slab_middle_A": [{"O": -0.37}, {"O": -0.42}], "moment_within_spheres_of_topmost_atoms_μB": [{"Ru": 0.9}, {"Ru": {"least": 0.9, "greatest": 1.23}}], "their_moment_within_spheres_in_the_crystal_μB": [{"Ru": 1.06}, {"Ru": 1.06}]}, "ground_state": {"method": "r²SCAN", "program": "dft", "energy_above_hull_meV_per_atom": 59, "magnetic_order": "antiferromagnetic", "kind_of_order_is_decided_in_this_method": false}, "notes_on_the_results": {"notes": ["Relaxing moves O atoms by up to 1.1 Å, so the values are of a face that has rearranged, and may no longer end as it was cut.", "The remaining notes are on the crystal's structure and ground state.", "The magnetic order is undecided, since the lowest states are too close to rank with confidence.", "The ground state leaves out spin–orbit coupling, which is strong on Ru, and can change or remove the moments, and with them the order and any gap."]}, "run_times": {"this_property": ["The learned potential PET-OMat, first guess at the structure, which DFT may not use (20 atoms): 8 s on 4 vCPUs (Intel Xeon).", "The learned potential PET-OMat, screening and relaxations of candidate slabs, 5 runs: from 85 s (at most 96 atoms, 1 face) to 7.2 min (at most 96 atoms, 12 faces) on 16 vCPUs (Intel Xeon), summing to 15 min.", "r²SCAN relaxation in a fixed cell, 4 runs (spin-polarised, cell with vacuum): from 3.8 min (40 atoms, 24 k-points, 6 steps) to 8.8 min (60 atoms, 24 k-points, 9 steps) on 16 vCPUs (AMD EPYC), summing to 26 min.", "r²SCAN single point, 7 runs (spin-polarised): from 77 s (20 atoms, 675 k-points) to 10 min (60 atoms, 45 k-points, cell with vacuum) on 16 vCPUs (AMD EPYC), summing to 34 min.", "Together these used 20 vCPU-hours.", "These runs were for 4 cuts of its faces together."]}}